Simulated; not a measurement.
{"formula": "LiFeGe2O6", "space_group": "C2/c", "property": "refractive index and optical absorption", "method": {"name": "r²SCAN+U by independent particles, moved to HSE06's gap, without excitons, local fields, phonons or spin–orbit coupling", "program": "dft", "known_error": "We have no test on magnets, and in our tests on 54 other crystals with direct gaps over 1.2 eV, it missed the refractive index measured below the gap by 3% on average."}, "notes": ["In a magnet one shift for all transitions is crude, and those within an ion's own shell, which colour many such crystals, are missing.", "The onsets share the error of HSE06's gap. In our tests on 44 magnetic insulators of 3d metals, HSE06 missed the measured gap, mostly an edge of absorption, by 0.7 eV on average, and was usually too wide.", "Coordinates of k are in the reciprocal axes of the conventional cell.", "The remaining notes are on the crystal's structure and ground state.", "In our tests on oxides, the gap in r²SCAN with a U missed measured ones by 0.5 eV on average, and was about as often too wide as too narrow.", "r²SCAN+U can choose the wrong magnetic order, or give one to a crystal that really has none."], "caution": "The crystal's structure or ground state is in some doubt; see the notes after the results.", "structure": {"cell": {"a": 9.68, "b": 8.848, "c": 5.223, "beta": 102.96}, "sites": [["Li", "4e", 0, 0.2361, 0.25], ["Fe", "4e", 0, 0.6019, 0.25], ["Ge", "8f", 0.2009, 0.0921, 0.7812], ["O", "8f", 0.1124, 0.4183, 0.1263], ["O", "8f", 0.1226, 0.2534, 0.63], ["O", "8f", 0.1402, 0.0639, 0.0735]], "relaxed_in": "r²SCAN+U (U = 2.5 eV on Fe)", "starting_structure": "a calculated one from the Materials Project"}, "values": {"refractive_index_at_long_wavelengths": 1.88, "electronic_permittivity": 3.52, "refractive_index_at_589_nm": 1.92, "refractive_index_at_589_nm_by_polarisation": {"along c": 1.9, "along b": 1.93, "perpendicular to the bc plane": 1.93}, "birefringence_at_long_wavelengths": 0.021, "birefringence_at_589_nm": 0.025, "abbe_number": 28, "onset_of_direct_absorption_at_1_per_μm_eV": 4.15, "onset_above_band_gap_eV": 0.15, "onset_of_direct_absorption_at_10_per_μm_eV": 4.63, "direct_absorption_at_589_nm_per_μm": 0, "efficiency_of_an_ideal_solar_cell_0.5_μm_thick_by_direct_absorption_percent": 0.0}, "ground_state": {"method": "r²SCAN+U", "program": "dft", "energy_above_hull_meV_per_atom": 13, "magnetic_order": "antiferromagnetic"}, "notes_on_the_results": {"notes": ["Every transition is moved up by 1.12 eV, which makes the least direct gap 4.10 eV, as in HSE06. The band gap in HSE06 is 4.00 eV, and without phonons nothing is absorbed between the two.", "The transition across r²SCAN+U's least direct gap, at the zone-boundary point k = (1, 0, 0), is weak: its Kane energy 2|p|²/m is 0.04 eV, as a mean over polarisations. The first transition at that point whose mean Kane energy is 1 eV or more lies 2.74 eV higher.", "The polarisations' onsets lie close together: their spread, from where one reaches 1 per μm to where all do, is 0.04 eV.", "Up to 11 eV, the mean ε₂, smoothed, has peaks of 2.3 at 5.2 eV, 2.8 at 5.9 eV, 2.8 at 6.7 eV and 2.4 at 8.2 eV.", "The remaining notes are on the crystal's structure and ground state.", "Another structure of this formula, a measured one (COD 9013617) in space group P2_1/c, lies 5 meV per atom below the crystal."]}, "run_times": {"this_property": ["HSE06 single point with band energies (20 atoms, 36 k-points, bands at 5 k-points, spin-polarised): 71 s on 16 vCPUs (AMD EPYC).", "r²SCAN+U single point with independent-particle optics, 2 runs (20 atoms, 196 k-points, spin-polarised): 57 s (1 k-point for the optics, 40 empty bands) and 24 min (62 empty bands) on 16 vCPUs (AMD EPYC).", "Together these used 6.9 vCPU-hours."]}}